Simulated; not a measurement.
{"formula": "MgMnCr4Se8", "space_group": "F-43m", "property": "lattice thermal conductivity", "of": {"temperature_K": 300}, "method": {"name": "the phonons' Boltzmann equation with three-phonon, four-phonon and isotope scattering but none by spins, and wave-like tunnelling between branches, on forces from r²SCAN", "program": "The DFT code, phono3py 4.13 and FourPhonon 1.3, with our own scripts for the force constants", "known_error": "In our test of r²SCAN near 300 K on 44 crystals that are bonded in three dimensions, it lay typically 13% above single crystals' measured values and 50% above polycrystals', and one in ten was off by a factor of 2. None of those was a metal or a magnet, or held hydrogen."}, "notes": ["The conductivity is a mean over directions, for the perfect lattice as it is at 0 K, whether or not that survives to this temperature.", "The force constants were fitted to the forces in 56 randomly displaced supercells, with Born charges found by perturbation theory with PBEsol+U, on the crystal as relaxed in that, with a U of 2.8 eV on Cr and 3.9 eV on Mn.", "The forces are those of the ferromagnetic state that was calculated, at 0 K. Heat that the spins carry is left out, and so is their scattering of phonons. That scattering would lower the lattice's part, above all where the spins are disordered. In our test at 300 K, MnF₂, MnO and MnTe, and NiO and Fe₂O₃ with a U, came out at 0.7 to 1.4 times their measured conductivities, but Cr₂O₃ at 3.4 times.", "The strongest bonds set the cubic forces' share, which says little of a loosely held atom.", "The carriers' medians are weighted by the heat that each mode carries, and that of the free path needn't be the product of the other two. These medians follow whichever modes still carry the heat, so more scattering can raise them.", "Branches are counted from the lowest at each wavevector.", "The phonons' mesh has 729 wavevectors, and a listed mode's share of the heat is that of all its equivalent wavevectors together. The modes nearest Γ also stand for the longer waves that the mesh misses, so their shares, and those of the lowest frequencies, depend on the mesh.", "Tunnelling between branches is in the conductivity, and is left out of the shares of the heat and of the medians.", "The crystal is taken as perfectly ordered, and any mixing of its elements on one kind of site, as in a solid solution, would usually lower the conductivity, and greatly if their masses differ widely.", "An element's sites are numbered in the order in which the structure lists them.", "The heat capacity and the diffusivity too are the vibrations' alone.", "Wavevectors q are in the reciprocal axes of the conventional cell.", "The remaining notes are on the crystal's structure and ground state.", "r²SCAN can choose the wrong magnetic order, or give one to a crystal that really has none."], "caution": "The crystal's structure or ground state is in some doubt; see the notes after the results.", "values": {"conductivity_W_per_m_K": 11, "isotopically_pure_conductivity_W_per_m_K": 11, "conductivity_in_100_nm_grains_W_per_m_K": 5.0, "frequency_below_which_heat_is_carried_in_100_nm_grains_cm-1": {"50%": 59, "90%": 124}, "percent_of_heat_by_the_lowest_three_branches_in_100_nm_grains": 68, "lattice_thermal_diffusivity_mm2_per_s": 6.3, "isochoric_heat_capacity_MJ_per_m3_K": 1.77, "heat_carriers": {"median_free_path_nm": 110, "median_speed_km_per_s": 2.4, "median_lifetime_ps": 45, "percent_of_heat_capacity_that_carries_half_the_heat": 1.0}, "frequency_below_which_heat_is_carried_cm-1": {"50%": 48, "90%": 99}, "percent_of_heat_by_frequency_cm-1": {"0 to 20": 12, "20 to 40": 27, "40 to 60": 32, "60 to 80": 13, "80 to 100": 7, "100 to 120": 4, "120 to 140": 2, "over 140": 3}, "percent_of_heat_by_branch": {"1": 24, "2": 34, "3": 26, "4": 1, "5": 3, "6": 4, "7 to 42": 8}, "modes_that_carry_the_most_heat": [{"branch": 3, "at": "q = (1/9, 1/9, 1/9)", "equivalent_wavevectors": 8, "frequency_cm-1": 30, "speed_km_per_s": 4.9, "lifetime_ps": 120, "percent_of_heat": 7.3}, {"branch": 3, "at": "q = (1/3, 1/9, 1/9)", "equivalent_wavevectors": 24, "frequency_cm-1": 53, "speed_km_per_s": 4.3, "lifetime_ps": 46, "percent_of_heat": 4.3}, {"branch": 2, "at": "q = (1/3, 1/9, 1/9)", "equivalent_wavevectors": 24, "frequency_cm-1": 29, "speed_km_per_s": 2.4, "lifetime_ps": 110, "percent_of_heat": 3.4}, {"branch": 3, "at": "q = (2/9, 2/9, 0)", "equivalent_wavevectors": 12, "frequency_cm-1": 46, "speed_km_per_s": 4.4, "lifetime_ps": 62, "percent_of_heat": 3.4}, {"branch": 2, "at": "q = (2/9, 2/9, 0)", "equivalent_wavevectors": 12, "frequency_cm-1": 27, "speed_km_per_s": 2.7, "lifetime_ps": 150, "percent_of_heat": 3.2}, {"branch": 1, "at": "q = (1/9, 1/9, 1/9)", "equivalent_wavevectors": 8, "frequency_cm-1": 13, "speed_km_per_s": 2.2, "lifetime_ps": 250, "percent_of_heat": 3.1}, {"branch": 2, "at": "q = (1/9, 1/9, 1/9)", "equivalent_wavevectors": 8, "frequency_cm-1": 13, "speed_km_per_s": 2.2, "lifetime_ps": 250, "percent_of_heat": 3.1}, {"branch": 1, "at": "q = (1/3, 1/9, 1/9)", "equivalent_wavevectors": 24, "frequency_cm-1": 28, "speed_km_per_s": 2.6, "lifetime_ps": 74, "percent_of_heat": 2.6}], "heat_capacity_weighted_anharmonic_linewidth_percent_of_frequency": 0.64, "cubic_forces_at_classical_thermal_displacements_percent_of_harmonic": 17, "four_phonon_percent_of_heat_carrying_phonons_scattering": 5, "tunnelling_percent_of_conductivity": 2}, "structure": {"cell": {"a": 10.688}, "sites": [["Mg", "4a", 0, 0, 0], ["Mn", "4c", 0.25, 0.25, 0.25], ["Cr", "16e", 0.6253, 0.6253, 0.6253], ["Se", "16e", 0.3859, 0.3859, 0.3859], ["Se", "16e", 0.8628, 0.8628, 0.8628]], "relaxed_in": "r²SCAN", "starting_structure": "a guess, made by putting other elements into another crystal's structure, and relaxing or resizing it with learned potentials"}, "ground_state": {"method": "r²SCAN", "program": "dft", "energy_above_hull_meV_per_atom": 0, "magnetic_order": "ferromagnetic"}, "notes_on_the_results": {"notes": ["The conductivity would be 5% higher without four-phonon scattering, and 1% lower in the relaxation-time approximation.", "Our own correction for the longest sound waves, which phono3py's mesh samples poorly, gives 11% of the conductivity.", "The grains' walls are taken to scatter every phonon. The conductivity in grains includes 0.17 W/(m K) of tunnelling, which was calculated again with the walls' scattering added to the modes' widths.", "By the fitted force constants, the lowest optical mode at Γ is 91 cm⁻¹, with 75% of its kinetic energy on Se (40% on Se2 and 35% on Se1) and 25% on Cr; and the lowest mode of the waves that double the cell, at L, is 48 cm⁻¹, moving the atoms mostly across the wavevector, with 72% of its kinetic energy on Se (36% on Se1 and 36% on Se2) and 23% on Cr. A mode can be low because its atoms are heavy, so these shares needn't show which atom is held most loosely.", "A separate calculation of its harmonic spectrum, by frozen waves, found no imaginary mode at its own wavevectors.", "The remaining notes are on the crystal's structure and ground state.", "The gap depends on the magnetic order: on the k-points of the final runs in r²SCAN, an order with opposed spins at +14.4 meV per Mn or Cr atom has a gap about 0.4 eV wider than the given order's.", "Without a U, the gap in r²SCAN of a compound with moments on an open d shell can be several times too narrow."]}, "run_times": {"this_property": ["Drawing of randomly displaced supercells: 1 s on 4 vCPUs (Intel Xeon).", "r²SCAN single point, 60 runs (spin-polarised): from 25 s (42 atoms, 9 k-points) to 1.7 min (70 atoms, 12 k-points) on 16 vCPUs, summing to 50 min.", "PBEsol+U single point, 9 runs (14 atoms, spin-polarised): from 7 s (16 k-points, light settings) to 20 s (128 k-points) on 4 vCPUs (AMD EPYC), summing to 2.0 min.", "PBEsol+U relaxation (14 atoms, 4×4×4 k-mesh, spin-polarised, 5 steps): 26 s on 4 vCPUs (AMD EPYC).", "PBEsol+U search for the lowest filling of the orbitals (14 atoms, 2×2×2 k-mesh, spin-polarised, light settings): 12 s on 4 vCPUs (AMD EPYC).", "PBEsol+U single point with band energies, 3 runs (14 atoms, 5×5×5 k-mesh, spin-polarised): from 26 s (bands at 6 k-points) to 45 s (bands at 33 k-points) on 4 vCPUs (AMD EPYC), summing to 1.7 min.", "PBEsol+U DFPT permittivity and Born charges with their ground state (14 atoms, 4×4×4 k-mesh, further k-points of its own for the field's response, spin-polarised): 42 s on 16 vCPUs (AMD EPYC).", "phono3py and FourPhonon, phonon Boltzmann transport with three-phonon scattering and randomly sampled four-phonon processes, after a fit of force constants to given forces (14 atoms, 729 three-phonon q-points): 1.7 min on 16 vCPUs (AMD EPYC).", "Together these used 14 vCPU-hours."]}}